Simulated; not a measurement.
{"material": "RhGa on BP(001)", "family": "metallic compounds on III–V and II–VI semiconductors", "design": {"semiconductor": "BP", "face": "(001)", "contact": "RhGa"}, "name": "RhGa on BP(001)", "semiconductor": "BP", "semiconductor_face": "(001)", "contact": "RhGa", "contact_structure": "relaxed from COD 1540930", "contact_space_group": "Pm-3m", "spin": "none, so any magnetic order is left out", "terminating_element": null, "segregated_element": null, "method": "Periodic cells of alternating semiconductor and contact, each with two interfaces and its own orientation of the contact, which takes the strain. The learned potential PET-MAD chose each cell's endings and arrangement. Our DFT code then relaxed all but the semiconductor's middle in r²SCAN (PAW, 480 eV). A barrier joins r²SCAN's Fermi level to the bulk's HSE06 band edges through the electrostatic potential in that middle, with spin–orbit coupling in the valence edge. It and the interface energy are means of the cell's two interfaces. The interface energy is against the bulk semiconductor and the strained contact, whose strain energy is the learned potential's, at the chemical potentials given, which are in the middle of any range that is left free, and against the pure element for any added atoms. That with no reservoir has each cell at the potentials that favour it least, of those that the two crystals allow. A relaxation has settled once its forces are under 0.12 eV/Å and the next step promises under 0.03 eV, or once they are under 0.35 eV/Å and two steps have gained under 0.03 eV.", "check_against_measurements": {"summary": "This method failed its comparison with measurements on such contacts. Against 47 published barriers of cleanly laid contacts on III–V crystals, nearly all pure metals and two on an antimony-covered face, it was 0.30 eV off (root mean square), and 0.19 eV too low on average. The difference between two contacts on one crystal was 0.22 eV off, which is worse than the 0.17 eV of predicting none, though the difference between two semiconductors under one metal did beat that. These compounds, the ordered alloys and interface energies are unchecked. So these values are this method's, and aren't known to be a real contact's.", "properties": {}}, "notes": ["every interface is clean and at 0 K; the search lets the outer 3 to 4 Å of each crystal mix, which for a reactive metal can take up most or all of the contact, as that may be only 11 Å thick", "the search is short and can miss the lowest arrangement, and the barriers have no image lowering or band bending", "the k-mesh is shifted to leave out the zone's centre, so states at a band's very edge aren't sampled; a negative barrier means that the Fermi level lies in the band, and its size is rough", "VASP supplied the band edges' small steps from the k-mesh to the true extrema, and the spin–orbit shift"], "caution": "Some of these results are doubtful; see the notes after them.", "electron_barrier_eV": 1.44, "hole_barrier_eV": 0.51, "hse06_band_gap_eV": 1.95, "interface_energy_J_per_m2": 1.03, "interface_energy_with_no_reservoir_J_per_m2": 1.77, "values_are": "means over the cells", "cells_without_a_result": 0, "barrier_standard_error_eV": 0.1, "barrier_standard_error_is": "from these cells' scatter", "chemical_potentials_against_the_elements_eV": {"B": -0.48, "P": -0.48, "Rh": -0.73, "Ga": -0.73}, "cells": [{"contact_face": "(100)", "contact_strains_percent": [6.7, 6.7], "area_angstrom2": 41.1, "formula": "B36Ga16P40Rh20", "electron_barrier_eV": 1.67, "hole_barrier_eV": 0.28, "interface_energy_J_per_m2": 0.29, "k_mesh": [4, 4, 1], "largest_force_eV_per_angstrom": 0.107, "relaxation_settled": true, "thickest_mixed_layer_angstrom": 0.0, "contact_atoms": 36, "contact_atoms_over_3.6_angstrom_from_the_semiconductors": 20, "structure_from_the_learned_potential": {"lattice_angstrom": [[6.409, 0.0, 0.0], [0.0, 6.409, 0.0], [-0.016, -3.196, 35.073]], "species": ["Rh", "Rh", "Rh", "Rh", "Ga", "Ga", "Ga", "Ga", "Rh", "Rh", "Rh", "Rh", "P", "P", "P", "P", "B", "B", "B", "B", "P", "P", "P", "P", "B", "B", "B", "B", "P", "P", "P", "P", "B", "B", "B", "B", "P", "P", "P", "P", "B", "B", "B", "B", "P", "P", "P", "P", "B", "B", "B", "B", "P", "P", "P", "P", "B", "B", "B", "B", "P", "P", "P", "P", "B", "B", "B", "B", "P", "P", "P", "P", "B", "B", "B", "B", "P", "P", "P", "P", "B", "B", "B", "B", "P", "P", "P", "P", "Rh", "Rh", "Rh", "Rh", "Ga", "Ga", "Ga", "Ga", "Rh", "Rh", "Rh", "Rh", "Ga", "Ga", "Ga", "Ga", "Rh", "Rh", "Rh", "Rh", "Ga", "Ga", "Ga", "Ga"], "cartesian_positions_angstrom": [[4.814, 1.6, -14.704], [4.811, 4.804, -14.704], [1.607, 4.802, -14.704], [1.609, 1.597, -14.704], [0.009, 6.408, -13.231], [3.214, 3.203, -13.231], [3.214, 6.408, -13.231], [0.009, 3.203, -13.231], [4.815, 1.605, -11.889], [4.815, 4.809, -11.889], [1.611, 1.605, -11.889], [1.61, 4.809, -11.889], [4.811, 3.206, -10.213], [1.606, 6.41, -10.213], [4.812, 6.411, -10.213], [1.606, 3.206, -10.213], [6.413, 6.41, -9.077], [3.208, 3.206, -9.078], [6.413, 3.206, -9.078], [3.209, 6.41, -9.078], [3.206, 1.603, -7.944], [6.412, 4.808, -7.943], [6.412, 1.604, -7.943], [3.206, 4.808, -7.943], [4.809, 4.808, -6.804], [1.604, 1.603, -6.804], [4.809, 1.603, -6.804], [1.604, 4.808, -6.803], [1.604, 0.001, -5.67], [1.604, 3.205, -5.67], [4.809, 0.0, -5.671], [4.808, 3.205, -5.671], [3.206, 3.205, -4.533], [3.206, 0.0, -4.534], [6.41, 3.205, -4.534], [6.411, 0.0, -4.534], [3.205, 4.807, -3.399], [3.205, 1.602, -3.399], [6.409, 4.807, -3.399], [6.409, 1.602, -3.399], [4.807, 1.602, -2.266], [4.807, 4.807, -2.266], [1.602, 1.602, -2.266], [1.602, 4.807, -2.266], [4.807, 3.205, -1.133], [4.807, 0.0, -1.133], [1.602, 3.205, -1.133], [1.602, 0.0, -1.133], [0.0, 0.0, 0.0], [0.0, 3.205, 0.0], [3.205, 0.0, 0.0], [3.205, 3.205, 0.0], [0.0, 1.602, 1.133], [0.0, 4.807, 1.133], [3.205, 1.602, 1.133], [3.205, 4.807, 1.133], [1.602, 4.807, 2.266], [1.602, 1.602, 2.266], [4.807, 4.807, 2.266], [4.807, 1.602, 2.266], [1.602, 0.0, 3.399], [1.602, 3.205, 3.399], [4.807, 0.0, 3.399], [4.807, 3.205, 3.399], [3.204, 3.204, 4.535], [3.204, 0.001, 4.535], [0.0, 3.205, 4.535], [-0.0, 0.001, 4.534], [3.203, 4.807, 5.671], [3.204, 1.602, 5.673], [-0.002, 4.807, 5.671], [-0.002, 1.602, 5.672], [1.601, 4.807, 6.806], [1.601, 1.601, 6.806], [4.805, 4.807, 6.807], [4.806, 1.601, 6.808], [1.6, 6.408, 7.946], [4.804, 6.408, 7.947], [1.6, 3.204, 7.944], [4.805, 3.204, 7.946], [6.407, -0.001, 9.082], [3.202, 6.407, 9.082], [3.202, 3.203, 9.08], [6.407, 3.204, 9.08], [3.202, 1.6, 10.216], [6.407, 4.804, 10.216], [6.407, 1.602, 10.216], [3.202, 4.804, 10.216], [4.806, 1.602, 11.893], [1.601, 1.602, 11.893], [1.601, 4.806, 11.893], [4.806, 4.806, 11.893], [6.407, 0.003, 13.232], [3.202, 3.208, 13.232], [6.407, 3.208, 13.232], [3.202, 0.003, 13.232], [4.796, 1.612, 14.711], [4.792, 4.816, 14.711], [1.588, 4.816, 14.711], [1.591, 1.611, 14.711], [6.401, 0.007, 16.113], [6.401, 3.211, 16.113], [3.196, 0.007, 16.113], [3.196, 3.211, 16.113], [4.798, 4.814, 17.54], [4.798, 1.609, 17.54], [1.594, 4.813, 17.54], [1.594, 1.609, 17.54], [6.402, 0.005, 18.964], [6.402, 3.21, 18.964], [3.197, 0.005, 18.964], [3.197, 3.21, 18.964]]}, "structure_relaxed_in_r2scan": {"lattice_angstrom": [[6.409, 0.0, 0.0], [0.0, 6.409, 0.0], [-0.015, -3.199, 35.108]], "species": ["Rh", "Rh", "Rh", "Rh", "Ga", "Ga", "Ga", "Ga", "Rh", "Rh", "Rh", "Rh", "P", "P", "P", "P", "B", "B", "B", "B", "P", "P", "P", "P", "B", "B", "B", "B", "P", "P", "P", "P", "B", "B", "B", "B", "P", "P", "P", "P", "B", "B", "B", "B", "P", "P", "P", "P", "B", "B", "B", "B", "P", "P", "P", "P", "B", "B", "B", "B", "P", "P", "P", "P", "B", "B", "B", "B", "P", "P", "P", "P", "B", "B", "B", "B", "P", "P", "P", "P", "B", "B", "B", "B", "P", "P", "P", "P", "Rh", "Rh", "Rh", "Rh", "Ga", "Ga", "Ga", "Ga", "Rh", "Rh", "Rh", "Rh", "Ga", "Ga", "Ga", "Ga", "Rh", "Rh", "Rh", "Rh", "Ga", "Ga", "Ga", "Ga"], "cartesian_positions_angstrom": [[4.814, 1.602, -14.725], [4.813, 4.807, -14.725], [1.608, 4.805, -14.725], [1.61, 1.601, -14.725], [0.006, 6.409, -13.222], [3.21, 3.204, -13.222], [3.21, 6.409, -13.222], [0.006, 3.204, -13.222], [4.812, 1.603, -11.921], [4.812, 4.807, -11.921], [1.607, 1.603, -11.921], [1.607, 4.807, -11.921], [4.81, 3.205, -10.205], [1.605, 6.41, -10.204], [4.81, 6.41, -10.205], [1.606, 3.205, -10.204], [6.412, 6.409, -9.088], [3.207, 3.205, -9.089], [6.412, 3.205, -9.089], [3.208, 6.409, -9.089], [3.206, 1.602, -7.945], [6.411, 4.807, -7.945], [6.411, 1.602, -7.945], [3.206, 4.807, -7.945], [4.808, 4.807, -6.808], [1.604, 1.602, -6.808], [4.808, 1.602, -6.809], [1.604, 4.807, -6.808], [1.603, 0.0, -5.673], [1.603, 3.205, -5.673], [4.808, 0.0, -5.673], [4.808, 3.205, -5.673], [3.205, 3.205, -4.535], [3.205, 0.0, -4.535], [6.41, 3.205, -4.535], [6.41, 0.0, -4.535], [3.205, 4.807, -3.399], [3.205, 1.602, -3.399], [6.409, 4.807, -3.399], [6.409, 1.602, -3.399], [4.807, 1.602, -2.266], [4.807, 4.807, -2.266], [1.602, 1.602, -2.266], [1.602, 4.807, -2.266], [4.807, 3.205, -1.133], [4.807, 0.0, -1.133], [1.602, 3.205, -1.133], [1.602, 0.0, -1.133], [0.0, 0.0, 0.0], [0.0, 3.205, 0.0], [3.205, 0.0, 0.0], [3.205, 3.205, 0.0], [0.0, 1.602, 1.133], [0.0, 4.807, 1.133], [3.205, 1.602, 1.133], [3.205, 4.807, 1.133], [1.602, 4.807, 2.266], [1.602, 1.602, 2.266], [4.807, 4.807, 2.266], [4.807, 1.602, 2.266], [1.602, 0.0, 3.399], [1.602, 3.205, 3.399], [4.807, 0.0, 3.399], [4.807, 3.205, 3.399], [3.204, 3.205, 4.535], [3.204, 0.0, 4.535], [-0.0, 3.205, 4.535], [-0.0, 0.0, 4.535], [3.204, 4.808, 5.673], [3.203, 1.602, 5.672], [-0.001, 4.807, 5.673], [-0.001, 1.603, 5.673], [1.601, 4.808, 6.808], [1.601, 1.602, 6.808], [4.806, 4.808, 6.808], [4.806, 1.603, 6.807], [1.601, 6.409, 7.945], [4.806, 6.41, 7.944], [1.601, 3.205, 7.944], [4.806, 3.204, 7.944], [6.408, 0.0, 9.088], [3.203, 6.409, 9.088], [3.203, 3.205, 9.088], [6.408, 3.205, 9.088], [3.203, 1.603, 10.203], [6.408, 4.807, 10.204], [6.408, 1.603, 10.203], [3.203, 4.807, 10.203], [4.806, 1.604, 11.919], [1.601, 1.604, 11.919], [1.601, 4.809, 11.919], [4.806, 4.809, 11.919], [6.406, 0.003, 13.221], [3.202, 3.207, 13.221], [6.406, 3.207, 13.221], [3.202, 0.003, 13.221], [4.799, 1.608, 14.722], [4.798, 4.813, 14.722], [1.593, 4.812, 14.722], [1.595, 1.608, 14.722], [6.402, 0.005, 16.114], [6.402, 3.209, 16.114], [3.197, 0.005, 16.114], [3.197, 3.209, 16.114], [4.8, 4.812, 17.552], [4.8, 1.607, 17.552], [1.595, 4.811, 17.552], [1.595, 1.607, 17.552], [6.402, 0.005, 18.989], [6.402, 3.209, 18.989], [3.197, 0.005, 18.989], [3.197, 3.209, 18.989]]}}, {"contact_face": "(210)", "contact_strains_percent": [6.7, -4.5], "area_angstrom2": 41.1, "formula": "B36Ga18P40Rh20", "electron_barrier_eV": 1.45, "hole_barrier_eV": 0.49, "interface_energy_J_per_m2": 1.28, "k_mesh": [4, 4, 1], "largest_force_eV_per_angstrom": 0.075, "relaxation_settled": true, "thickest_mixed_layer_angstrom": 0.0, "contact_atoms": 38, "contact_atoms_over_3.6_angstrom_from_the_semiconductors": 26, "structure_from_the_learned_potential": {"lattice_angstrom": [[6.409, 0.0, 0.0], [0.0, 6.409, 0.0], [-0.003, 1.81, 35.378]], "species": ["Ga", "Ga", "Rh", "Rh", "Ga", "Ga", "Ga", "Ga", "Rh", "Rh", "Rh", "Rh", "P", "P", "P", "P", "B", "B", "B", "B", "P", "P", "P", "P", "B", "B", "B", "B", "P", "P", "P", "P", "B", "B", "B", "B", "P", "P", "P", "P", "B", "B", "B", "B", "P", "P", "P", "P", "B", "B", "B", "B", "P", "P", "P", "P", "B", "B", "B", "B", "P", "P", "P", "P", "B", "B", "B", "B", "P", "P", "P", "P", "B", "B", "B", "B", "P", "P", "P", "P", "B", "B", "B", "B", "P", "P", "P", "P", "Rh", "Rh", "Rh", "Rh", "Ga", "Ga", "Ga", "Ga", "Rh", "Rh", "Ga", "Ga", "Rh", "Rh", "Ga", "Ga", "Rh", "Rh", "Ga", "Ga", "Rh", "Rh", "Ga", "Ga", "Rh", "Rh"], "cartesian_positions_angstrom": [[3.208, 1.882, -15.076], [0.004, 1.882, -15.076], [1.606, 3.73, -14.454], [4.811, 3.73, -14.454], [0.007, 6.057, -13.466], [3.211, 6.057, -13.466], [3.21, 3.193, -12.588], [0.006, 3.193, -12.588], [1.608, 1.423, -11.939], [4.812, 1.423, -11.939], [1.608, 4.95, -11.842], [4.813, 4.95, -11.843], [1.605, 3.158, -10.275], [4.81, 3.158, -10.275], [1.605, 0.021, -10.163], [4.809, 0.021, -10.162], [3.207, 3.18, -9.117], [0.002, 3.181, -9.116], [3.207, 0.026, -9.047], [6.411, 0.025, -9.047], [6.412, 4.794, -7.966], [3.206, 4.793, -7.967], [3.207, 1.618, -7.924], [0.002, 1.617, -7.925], [1.604, 4.798, -6.818], [4.808, 4.798, -6.819], [1.604, 1.612, -6.794], [4.809, 1.612, -6.794], [1.604, -0.004, -5.678], [1.604, 3.209, -5.665], [4.809, -0.004, -5.679], [4.808, 3.209, -5.666], [3.207, 3.208, -4.531], [3.206, -0.002, -4.538], [6.41, 3.207, -4.531], [6.41, -0.002, -4.538], [3.205, 4.807, -3.399], [3.205, 1.602, -3.399], [6.409, 4.807, -3.399], [6.409, 1.602, -3.399], [4.807, 1.602, -2.266], [4.807, 4.807, -2.266], [1.602, 1.602, -2.266], [1.602, 4.807, -2.266], [4.807, 3.205, -1.133], [4.807, 0.0, -1.133], [1.602, 3.205, -1.133], [1.602, 0.0, -1.133], [0.0, 0.0, 0.0], [0.0, 3.205, 0.0], [3.205, 0.0, 0.0], [3.205, 3.205, 0.0], [0.0, 1.602, 1.133], [0.0, 4.807, 1.133], [3.205, 1.602, 1.133], [3.205, 4.807, 1.133], [1.602, 4.807, 2.266], [1.602, 1.602, 2.266], [4.807, 4.807, 2.266], [4.807, 1.602, 2.266], [1.602, 0.0, 3.399], [1.602, 3.205, 3.399], [4.807, 0.0, 3.399], [4.807, 3.205, 3.399], [3.205, 3.207, 4.537], [3.204, 0.001, 4.532], [-0.0, 3.208, 4.537], [0.0, 0.001, 4.533], [3.204, 4.813, 5.675], [3.204, 1.599, 5.668], [-0.001, 4.812, 5.675], [-0.001, 1.6, 5.668], [4.806, 1.598, 6.8], [1.602, 1.597, 6.799], [1.602, 4.814, 6.812], [4.806, 4.813, 6.812], [4.806, 3.197, 7.928], [1.6, 3.196, 7.927], [4.804, 0.009, 7.96], [1.6, 0.01, 7.961], [3.202, 3.194, 9.05], [6.408, 3.194, 9.052], [3.202, 0.01, 9.106], [6.406, 0.009, 9.107], [3.202, 4.774, 10.188], [6.407, 4.774, 10.19], [6.405, 1.634, 10.248], [3.201, 1.634, 10.248], [1.603, 4.646, 11.845], [4.802, 4.646, 11.844], [1.597, 1.811, 11.887], [4.804, 1.811, 11.887], [6.406, 0.001, 12.603], [3.201, 0.004, 12.604], [0.004, 3.522, 13.601], [3.209, 3.523, 13.603], [1.597, 5.65, 14.503], [4.802, 5.65, 14.503], [6.407, 1.125, 15.113], [3.203, 1.125, 15.114], [1.6, 3.016, 15.629], [4.805, 3.016, 15.628], [3.203, 4.954, 16.385], [-0.002, 4.954, 16.385], [1.601, 0.502, 17.117], [4.805, 0.502, 17.117], [3.204, 2.396, 17.72], [-0.0, 2.396, 17.72], [1.6, 4.298, 18.296], [4.805, 4.298, 18.296], [3.205, 6.264, 19.05], [0.001, 6.264, 19.049], [1.604, 1.776, 19.806], [4.808, 1.776, 19.806]]}, "structure_relaxed_in_r2scan": {"lattice_angstrom": [[6.409, 0.0, 0.0], [0.0, 6.409, 0.0], [-0.004, 1.818, 35.396]], "species": ["Ga", "Ga", "Rh", "Rh", "Ga", "Ga", "Ga", "Ga", "Rh", "Rh", "Rh", "Rh", "P", "P", "P", "P", "B", "B", "B", "B", "P", "P", "P", "P", "B", "B", "B", "B", "P", "P", "P", "P", "B", "B", "B", "B", "P", "P", "P", "P", "B", "B", "B", "B", "P", "P", "P", "P", "B", "B", "B", "B", "P", "P", "P", "P", "B", "B", "B", "B", "P", "P", "P", "P", "B", "B", "B", "B", "P", "P", "P", "P", "B", "B", "B", "B", "P", "P", "P", "P", "B", "B", "B", "B", "P", "P", "P", "P", "Rh", "Rh", "Rh", "Rh", "Ga", "Ga", "Ga", "Ga", "Rh", "Rh", "Ga", "Ga", "Rh", "Rh", "Ga", "Ga", "Rh", "Rh", "Ga", "Ga", "Rh", "Rh", "Ga", "Ga", "Rh", "Rh"], "cartesian_positions_angstrom": [[3.209, 1.859, -15.094], [0.004, 1.859, -15.094], [1.607, 3.703, -14.467], [4.812, 3.703, -14.467], [0.004, 6.079, -13.477], [3.209, 6.079, -13.477], [3.209, 3.184, -12.586], [0.004, 3.184, -12.586], [1.606, 1.408, -11.969], [4.811, 1.408, -11.969], [1.606, 4.956, -11.856], [4.811, 4.956, -11.856], [1.605, 3.156, -10.276], [4.81, 3.156, -10.276], [1.605, 0.027, -10.152], [4.81, 0.027, -10.152], [3.207, 3.183, -9.123], [0.003, 3.183, -9.123], [3.207, 0.027, -9.052], [6.412, 0.027, -9.052], [6.411, 4.793, -7.965], [3.207, 4.793, -7.965], [3.207, 1.62, -7.926], [0.002, 1.62, -7.926], [1.604, 4.799, -6.82], [4.808, 4.799, -6.82], [1.604, 1.614, -6.795], [4.809, 1.614, -6.795], [1.603, -0.002, -5.68], [1.603, 3.21, -5.666], [4.808, -0.002, -5.68], [4.808, 3.21, -5.666], [3.205, 3.208, -4.532], [3.205, -0.003, -4.54], [6.41, 3.208, -4.532], [6.41, -0.003, -4.54], [3.205, 4.807, -3.399], [3.205, 1.602, -3.399], [6.409, 4.807, -3.399], [6.409, 1.602, -3.399], [4.807, 1.602, -2.266], [4.807, 4.807, -2.266], [1.602, 1.602, -2.266], [1.602, 4.807, -2.266], [4.807, 3.205, -1.133], [4.807, 0.0, -1.133], [1.602, 3.205, -1.133], [1.602, 0.0, -1.133], [0.0, 0.0, 0.0], [0.0, 3.205, 0.0], [3.205, 0.0, 0.0], [3.205, 3.205, 0.0], [0.0, 1.602, 1.133], [0.0, 4.807, 1.133], [3.205, 1.602, 1.133], [3.205, 4.807, 1.133], [1.602, 4.807, 2.266], [1.602, 1.602, 2.266], [4.807, 4.807, 2.266], [4.807, 1.602, 2.266], [1.602, 0.0, 3.399], [1.602, 3.205, 3.399], [4.807, 0.0, 3.399], [4.807, 3.205, 3.399], [3.204, 3.209, 4.54], [3.204, 0.002, 4.535], [-0.0, 3.209, 4.54], [-0.0, 0.002, 4.535], [3.204, 4.816, 5.679], [3.204, 1.602, 5.67], [0.0, 4.816, 5.679], [-0.0, 1.602, 5.67], [4.807, 1.605, 6.802], [1.602, 1.605, 6.802], [1.602, 4.819, 6.818], [4.807, 4.819, 6.818], [4.807, 3.202, 7.931], [1.603, 3.202, 7.931], [4.807, 0.021, 7.967], [1.602, 0.021, 7.967], [3.205, 3.205, 9.065], [6.41, 3.204, 9.064], [3.205, 0.026, 9.12], [6.409, 0.026, 9.119], [3.205, 4.791, 10.175], [6.409, 4.79, 10.173], [6.409, 1.648, 10.26], [3.205, 1.648, 10.26], [1.599, 4.676, 11.849], [4.811, 4.676, 11.849], [1.603, 1.819, 11.946], [4.807, 1.819, 11.946], [6.409, 0.016, 12.619], [3.204, 0.013, 12.617], [0.0, 3.52, 13.618], [3.205, 3.521, 13.617], [1.603, 5.593, 14.5], [4.807, 5.593, 14.5], [6.41, 1.087, 15.096], [3.205, 1.087, 15.095], [1.603, 2.975, 15.626], [4.807, 2.975, 15.626], [3.205, 4.913, 16.371], [0.0, 4.913, 16.37], [1.603, 0.457, 17.081], [4.807, 0.457, 17.081], [3.205, 2.36, 17.716], [0.0, 2.36, 17.716], [1.602, 4.28, 18.297], [4.807, 4.28, 18.297], [3.205, 6.257, 19.051], [0.0, 6.258, 19.05], [1.602, 1.762, 19.775], [4.807, 1.762, 19.774]]}}, {"contact_face": "(100)", "contact_strains_percent": [-4.5, -4.5], "area_angstrom2": 41.1, "formula": "B36Ga20P40Rh23", "electron_barrier_eV": 1.44, "hole_barrier_eV": 0.51, "interface_energy_J_per_m2": 1.29, "k_mesh": [4, 4, 1], "largest_force_eV_per_angstrom": 0.053, "relaxation_settled": true, "thickest_mixed_layer_angstrom": 0.0, "contact_atoms": 43, "contact_atoms_over_3.6_angstrom_from_the_semiconductors": 29, "structure_from_the_learned_potential": {"lattice_angstrom": [[6.409, 0.0, 0.0], [0.0, 6.409, 0.0], [-2.026, -1.486, 36.67]], "species": ["Rh", "Rh", "Rh", "Rh", "Rh", "Ga", "Ga", "Ga", "Ga", "Ga", "Rh", "Rh", "Rh", "Rh", "P", "P", "P", "P", "B", "B", "B", "B", "P", "P", "P", "P", "B", "B", "B", "B", "P", "P", "P", "P", "B", "B", "B", "B", "P", "P", "P", "P", "B", "B", "B", "B", "P", "P", "P", "P", "B", "B", "B", "B", "P", "P", "P", "P", "B", "B", "B", "B", "P", "P", "P", "P", "B", "B", "B", "B", "P", "P", "P", "P", "B", "B", "B", "B", "P", "P", "P", "P", "B", "B", "B", "B", "P", "P", "P", "P", "Rh", "Rh", "Rh", "Rh", "Ga", "Ga", "Ga", "Ga", "Ga", "Rh", "Rh", "Rh", "Rh", "Rh", "Ga", "Ga", "Ga", "Ga", "Ga", "Rh", "Rh", "Rh", "Rh", "Rh", "Ga", "Ga", "Ga", "Ga", "Ga"], "cartesian_positions_angstrom": [[5.082, 3.365, -15.177], [6.358, 0.805, -15.169], [3.81, 5.916, -15.153], [2.502, 2.073, -15.119], [1.215, 4.642, -15.11], [1.852, 0.15, -13.575], [3.097, 3.976, -13.536], [4.468, 1.444, -13.516], [0.586, 2.652, -13.473], [5.827, 5.423, -13.43], [5.041, 3.424, -12.241], [3.883, 5.999, -12.101], [1.359, 4.65, -11.888], [2.302, 1.879, -11.839], [1.638, 0.069, -10.364], [1.609, 3.219, -10.16], [4.772, 0.435, -10.159], [4.818, 2.75, -10.119], [0.026, 0.058, -9.166], [3.175, 0.052, -9.076], [0.01, 3.127, -9.048], [3.212, 3.18, -9.038], [6.402, 4.821, -8.029], [3.232, 4.829, -7.984], [0.037, 1.572, -7.895], [3.156, 1.599, -7.88], [1.604, 4.812, -6.852], [4.822, 4.824, -6.834], [4.806, 1.593, -6.798], [1.595, 1.595, -6.74], [1.603, -0.019, -5.66], [1.596, 3.221, -5.672], [4.811, -0.005, -5.668], [4.812, 3.216, -5.688], [3.207, 3.214, -4.542], [3.208, -0.009, -4.53], [6.406, 3.212, -4.535], [6.41, -0.006, -4.529], [3.205, 4.807, -3.399], [3.205, 1.602, -3.399], [6.409, 4.807, -3.399], [6.409, 1.602, -3.399], [4.807, 1.602, -2.266], [4.807, 4.807, -2.266], [1.602, 1.602, -2.266], [1.602, 4.807, -2.266], [4.807, 3.205, -1.133], [4.807, 0.0, -1.133], [1.602, 3.205, -1.133], [1.602, 0.0, -1.133], [0.0, 0.0, 0.0], [0.0, 3.205, 0.0], [3.205, 0.0, 0.0], [3.205, 3.205, 0.0], [0.0, 1.602, 1.133], [0.0, 4.807, 1.133], [3.205, 1.602, 1.133], [3.205, 4.807, 1.133], [1.602, 4.807, 2.266], [1.602, 1.602, 2.266], [4.807, 4.807, 2.266], [4.807, 1.602, 2.266], [1.602, 0.0, 3.399], [1.602, 3.205, 3.399], [4.807, 0.0, 3.399], [4.807, 3.205, 3.399], [3.197, 3.201, 4.535], [3.196, 0.0, 4.542], [0.006, 3.205, 4.529], [0.009, 0.002, 4.531], [3.187, 4.799, 5.672], [3.192, 1.606, 5.686], [0.018, 4.806, 5.661], [0.004, 1.604, 5.668], [4.814, 4.796, 6.738], [4.814, 1.599, 6.797], [1.584, 1.615, 6.833], [1.597, 4.806, 6.854], [4.809, 6.358, 7.876], [4.835, 3.238, 7.894], [1.58, 0.026, 7.984], [1.588, 3.193, 8.029], [3.23, 0.003, 9.037], [3.281, 3.212, 9.048], [6.355, 6.375, 9.074], [6.35, 3.226, 9.164], [3.659, 1.609, 10.117], [5.974, 1.562, 10.155], [3.189, 4.81, 10.16], [6.336, 4.838, 10.362], [4.525, 5.514, 11.841], [1.75, 4.566, 11.886], [0.407, 0.682, 12.109], [2.984, 1.838, 12.24], [0.984, 2.628, 13.43], [3.758, 3.794, 13.469], [4.96, 1.267, 13.521], [2.433, 6.303, 13.535], [6.254, 5.062, 13.577], [1.767, 4.42, 15.102], [4.332, 5.707, 15.13], [0.492, 0.608, 15.152], [5.604, 3.157, 15.172], [3.043, 1.882, 15.178], [6.263, 5.085, 16.732], [3.679, 3.804, 16.742], [1.127, 2.523, 16.739], [4.967, 1.228, 16.734], [2.409, 6.35, 16.719], [4.332, 5.72, 18.329], [1.765, 4.442, 18.344], [5.617, 3.158, 18.344], [3.045, 1.874, 18.336], [0.486, 0.591, 18.322], [6.261, 5.076, 19.938], [3.694, 3.797, 19.932], [1.118, 2.511, 19.95], [4.981, 1.241, 19.93], [2.399, 6.366, 19.937]]}, "structure_relaxed_in_r2scan": {"lattice_angstrom": [[6.409, 0.0, 0.0], [0.0, 6.409, 0.0], [-2.013, -1.472, 36.712]], "species": ["Rh", "Rh", "Rh", "Rh", "Rh", "Ga", "Ga", "Ga", "Ga", "Ga", "Rh", "Rh", "Rh", "Rh", "P", "P", "P", "P", "B", "B", "B", "B", "P", "P", "P", "P", "B", "B", "B", "B", "P", "P", "P", "P", "B", "B", "B", "B", "P", "P", "P", "P", "B", "B", "B", "B", "P", "P", "P", "P", "B", "B", "B", "B", "P", "P", "P", "P", "B", "B", "B", "B", "P", "P", "P", "P", "B", "B", "B", "B", "P", "P", "P", "P", "B", "B", "B", "B", "P", "P", "P", "P", "B", "B", "B", "B", "P", "P", "P", "P", "Rh", "Rh", "Rh", "Rh", "Ga", "Ga", "Ga", "Ga", "Ga", "Rh", "Rh", "Rh", "Rh", "Rh", "Ga", "Ga", "Ga", "Ga", "Ga", "Rh", "Rh", "Rh", "Rh", "Rh", "Ga", "Ga", "Ga", "Ga", "Ga"], "cartesian_positions_angstrom": [[5.071, 3.348, -15.203], [6.349, 0.779, -15.206], [3.792, 5.898, -15.169], [2.494, 2.051, -15.125], [1.208, 4.616, -15.126], [1.833, 0.13, -13.595], [3.105, 3.963, -13.555], [4.448, 1.401, -13.538], [0.584, 2.623, -13.496], [5.804, 5.404, -13.441], [5.034, 3.383, -12.271], [3.861, 5.988, -12.075], [1.358, 4.638, -11.942], [2.29, 1.857, -11.855], [1.658, 0.066, -10.38], [1.607, 3.209, -10.161], [4.776, 0.451, -10.152], [4.809, 2.779, -10.108], [0.036, 0.063, -9.176], [3.177, 0.051, -9.078], [0.012, 3.142, -9.052], [3.203, 3.192, -9.039], [6.409, 4.829, -8.024], [3.232, 4.835, -7.971], [0.038, 1.58, -7.899], [3.153, 1.607, -7.883], [1.603, 4.817, -6.85], [4.826, 4.828, -6.835], [4.805, 1.594, -6.803], [1.594, 1.598, -6.742], [1.603, -0.016, -5.66], [1.596, 3.224, -5.67], [4.813, -0.002, -5.67], [4.814, 3.216, -5.688], [3.206, 3.214, -4.543], [3.208, -0.008, -4.533], [6.407, 3.213, -4.536], [6.41, -0.006, -4.53], [3.205, 4.807, -3.399], [3.205, 1.602, -3.399], [6.409, 4.807, -3.399], [6.409, 1.602, -3.399], [4.807, 1.602, -2.266], [4.807, 4.807, -2.266], [1.602, 1.602, -2.266], [1.602, 4.807, -2.266], [4.807, 3.205, -1.133], [4.807, 0.0, -1.133], [1.602, 3.205, -1.133], [1.602, 0.0, -1.133], [0.0, 0.0, 0.0], [0.0, 3.205, 0.0], [3.205, 0.0, 0.0], [3.205, 3.205, 0.0], [0.0, 1.602, 1.133], [0.0, 4.807, 1.133], [3.205, 1.602, 1.133], [3.205, 4.807, 1.133], [1.602, 4.807, 2.266], [1.602, 1.602, 2.266], [4.807, 4.807, 2.266], [4.807, 1.602, 2.266], [1.602, 0.0, 3.399], [1.602, 3.205, 3.399], [4.807, 0.0, 3.399], [4.807, 3.205, 3.399], [3.196, 3.201, 4.535], [3.195, 0.002, 4.542], [0.006, 3.205, 4.529], [0.008, 0.003, 4.532], [3.184, 4.8, 5.668], [3.193, 1.608, 5.687], [0.015, 4.807, 5.658], [0.001, 1.608, 5.669], [4.81, 4.798, 6.739], [4.814, 1.599, 6.801], [1.58, 1.621, 6.834], [1.591, 4.806, 6.848], [4.801, 6.355, 7.878], [4.826, 3.242, 7.895], [1.572, 0.026, 7.969], [1.579, 3.204, 8.023], [3.216, -0.003, 9.034], [3.266, 3.216, 9.05], [6.355, 6.38, 9.074], [6.342, 3.239, 9.173], [3.63, 1.602, 10.102], [5.958, 1.57, 10.148], [3.198, 4.812, 10.156], [6.338, 4.862, 10.374], [4.546, 5.5, 11.855], [1.763, 4.571, 11.928], [0.412, 0.665, 12.081], [3.022, 1.834, 12.263], [1.001, 2.608, 13.435], [3.778, 3.794, 13.492], [4.998, 1.25, 13.54], [2.439, 6.316, 13.548], [6.272, 5.048, 13.592], [1.784, 4.419, 15.111], [4.347, 5.707, 15.129], [0.505, 0.597, 15.164], [5.623, 3.156, 15.2], [3.054, 1.875, 15.196], [6.27, 5.085, 16.746], [3.696, 3.797, 16.75], [1.137, 2.515, 16.748], [4.98, 1.219, 16.743], [2.417, 6.349, 16.727], [4.337, 5.714, 18.344], [1.773, 4.437, 18.336], [5.627, 3.152, 18.381], [3.059, 1.867, 18.352], [0.494, 0.587, 18.346], [6.27, 5.073, 19.959], [3.695, 3.792, 19.958], [1.13, 2.508, 19.974], [4.988, 1.229, 19.958], [2.399, 6.357, 19.96]]}}, {"contact_face": "(110)", "contact_strains_percent": [1.2, -4.5], "area_angstrom2": 61.6, "formula": "B60Ga35P66Rh33", "electron_barrier_eV": 1.19, "hole_barrier_eV": 0.75, "interface_energy_J_per_m2": 1.26, "k_mesh": [4, 4, 1], "largest_force_eV_per_angstrom": 0.078, "relaxation_settled": true, "thickest_mixed_layer_angstrom": 0.0, "contact_atoms": 68, "contact_atoms_over_3.6_angstrom_from_the_semiconductors": 50, "structure_from_the_learned_potential": {"lattice_angstrom": [[3.205, 6.409, 0.0], [-6.409, 6.409, 0.0], [-1.822, 2.173, 39.93]], "species": ["Ga", "Ga", "Rh", "Ga", "Ga", "Ga", "Rh", "Rh", "Rh", "Rh", "Ga", "Ga", "Rh", "Rh", "Rh", "Ga", "Ga", "Ga", "Rh", "P", "P", "P", "P", "P", "P", "B", "B", "B", "B", "B", "B", "P", "P", "P", "P", "P", "P", "B", "B", "B", "B", "B", "B", "P", "P", "P", "P", "P", "P", "B", "B", "B", "B", "B", "B", "P", "P", "P", "P", "P", "P", "B", "B", "B", "B", "B", "B", "P", "P", "P", "P", "P", "P", "B", "B", "B", "B", "B", "B", "P", "P", "P", "P", "P", "P", "B", "B", "B", "B", "B", "B", "P", "P", "P", "P", "P", "P", "B", "B", "B", "B", "B", "B", "P", "P", "P", "P", "P", "P", "B", "B", "B", "B", "B", "B", "P", "P", "P", "P", "P", "P", "B", "B", "B", "B", "B", "B", "P", "P", "P", "P", "P", "P", "B", "B", "B", "B", "B", "B", "P", "P", "P", "P", "P", "P", "Rh", "Ga", "Ga", "Ga", "Rh", "Rh", "Ga", "Ga", "Rh", "Rh", "Rh", "Rh", "Rh", "Ga", "Rh", "Ga", "Ga", "Ga", "Ga", "Rh", "Rh", "Rh", "Rh", "Rh", "Ga", "Ga", "Ga", "Ga", "Ga", "Rh", "Rh", "Rh", "Rh", "Rh", "Ga", "Ga", "Ga", "Ga", "Ga", "Rh", "Rh", "Rh", "Rh", "Rh", "Ga", "Ga", "Ga", "Ga", "Ga"], "cartesian_positions_angstrom": [[-5.393, 8.117, -16.825], [-3.563, 4.203, -16.785], [-3.17, 6.788, -16.97], [-0.909, 5.498, -16.731], [-2.809, 9.373, -16.721], [1.602, 6.79, -16.727], [-2.578, 11.933, -16.878], [-0.579, 8.052, -16.849], [-1.265, 2.985, -16.804], [1.306, 4.239, -16.614], [-4.486, 6.172, -14.863], [-1.899, 7.416, -14.834], [-2.39, 4.874, -14.737], [-0.246, 1.086, -14.727], [-3.979, 8.643, -14.634], [0.662, 8.849, -14.577], [-3.691, 11.196, -14.578], [0.089, 3.527, -14.414], [0.23, 6.311, -14.344], [-3.151, 5.319, -12.527], [0.029, 7.848, -12.525], [0.042, 4.898, -12.499], [-3.271, 7.686, -12.476], [-0.035, 1.078, -12.418], [-3.213, 11.656, -12.306], [-1.609, 7.984, -11.417], [-1.58, 4.899, -11.38], [-4.749, 4.891, -11.37], [1.586, 7.925, -11.342], [-4.836, 7.923, -11.329], [1.586, 4.841, -11.295], [-1.584, 9.627, -10.322], [-1.603, 3.212, -10.305], [-4.812, 9.589, -10.271], [-1.577, 6.434, -10.172], [-4.788, 6.404, -10.117], [1.566, 6.403, -10.116], [-3.192, 9.611, -9.135], [-3.198, 3.205, -9.134], [-0.008, 3.207, -9.12], [-3.177, 6.414, -9.035], [3.198, 6.401, -9.03], [-0.015, 6.421, -9.009], [-3.195, 4.789, -7.948], [-3.205, 11.192, -7.943], [-3.188, 8.032, -7.945], [-0.003, 1.618, -7.943], [-0.009, 4.79, -7.937], [-0.0, 8.039, -7.934], [-4.801, 8.027, -6.814], [-1.598, 11.204, -6.812], [1.601, 4.792, -6.808], [-1.601, 1.617, -6.803], [-1.604, 4.791, -6.8], [-1.599, 8.03, -6.799], [-1.601, 3.204, -5.657], [-1.601, 6.41, -5.678], [-1.6, 9.618, -5.66], [-4.805, 6.411, -5.686], [1.603, 3.204, -5.663], [1.602, 6.408, -5.681], [3.206, 6.409, -4.542], [0.002, 3.204, -4.529], [0.001, 6.409, -4.539], [0.001, 9.614, -4.528], [-3.204, 6.41, -4.541], [-3.204, 9.615, -4.53], [0.0, 1.602, -3.399], [0.0, 4.807, -3.399], [0.0, 8.012, -3.399], [-3.205, 4.807, -3.399], [-3.205, 8.012, -3.399], [-3.205, 11.216, -3.399], [-1.602, 11.216, -2.266], [-4.807, 8.012, -2.266], [1.602, 4.807, -2.266], [1.602, 8.012, -2.266], [-1.602, 4.807, -2.266], [-1.602, 8.012, -2.266], [-4.807, 6.409, -1.133], [1.602, 3.205, -1.133], [1.602, 6.409, -1.133], [-1.602, 3.205, -1.133], [-1.602, 6.409, -1.133], [-1.602, 9.614, -1.133], [0.0, 9.614, 0.0], [-3.205, 6.409, 0.0], [-3.205, 9.614, 0.0], [3.205, 6.409, 0.0], [0.0, 3.205, 0.0], [0.0, 6.409, 0.0], [-3.205, 4.807, 1.133], [-3.205, 8.012, 1.133], [-3.205, 11.216, 1.133], [0.0, 1.602, 1.133], [0.0, 4.807, 1.133], [0.0, 8.012, 1.133], [1.602, 8.012, 2.266], [-1.602, 4.807, 2.266], [-1.602, 8.012, 2.266], [-1.602, 11.216, 2.266], [-4.807, 8.012, 2.266], [1.602, 4.807, 2.266], [-1.602, 3.205, 3.399], [-1.602, 6.409, 3.399], [-1.602, 9.614, 3.399], [-4.807, 6.409, 3.399], [1.602, 3.205, 3.399], [1.602, 6.409, 3.399], [3.206, 6.397, 4.533], [0.002, 3.201, 4.523], [0.0, 6.417, 4.532], [-0.009, 9.626, 4.536], [-3.206, 6.412, 4.538], [-3.199, 9.604, 4.543], [0.01, 1.595, 5.652], [-0.0, 4.804, 5.65], [-0.02, 8.03, 5.668], [-3.222, 4.821, 5.684], [-3.195, 8.0, 5.689], [-3.194, 11.201, 5.681], [-1.604, 1.626, 6.75], [-1.6, 4.845, 6.775], [1.6, 4.765, 6.784], [-4.804, 7.976, 6.804], [-1.603, 8.02, 6.858], [-1.611, 11.221, 6.865], [1.581, 6.411, 7.826], [-1.592, 3.255, 7.866], [-4.8, 9.541, 7.944], [-1.588, 6.4, 7.989], [-4.824, 6.421, 8.02], [-1.612, 9.622, 8.032], [-0.02, 3.209, 9.018], [3.089, 6.44, 9.033], [-3.128, 3.222, 9.058], [0.074, 6.392, 9.063], [-3.19, 6.403, 9.151], [-3.248, 9.593, 9.19], [-0.517, 1.652, 10.086], [0.452, 4.751, 10.15], [0.292, 8.016, 10.153], [-3.678, 11.295, 10.166], [-3.087, 4.772, 10.234], [-3.04, 7.965, 10.361], [-1.245, 8.02, 11.957], [-1.75, 5.47, 12.168], [-1.132, 10.725, 12.196], [0.249, 1.782, 12.297], [-3.315, 11.938, 12.418], [-3.882, 7.076, 12.422], [0.908, 6.874, 12.479], [-3.69, 9.506, 12.506], [0.478, 4.399, 12.476], [-3.035, 5.033, 14.412], [-2.323, 10.106, 14.564], [-1.066, 1.168, 14.514], [-0.487, 6.358, 14.549], [-0.107, 8.887, 14.257], [-4.992, 8.927, 14.615], [-0.866, 3.725, 14.42], [-5.242, 6.314, 14.5], [-2.672, 7.607, 14.5], [1.797, 5.035, 14.588], [-2.095, 3.138, 16.593], [-4.013, 6.986, 16.673], [0.461, 4.437, 16.693], [-1.433, 8.26, 16.675], [-3.359, 12.116, 16.715], [0.8, 6.992, 16.652], [-4.305, 4.43, 16.647], [0.145, 1.859, 16.694], [-1.783, 5.698, 16.64], [-3.668, 9.555, 16.677], [-3.058, 5.088, 18.799], [-4.975, 8.927, 18.811], [-0.495, 6.364, 18.815], [-2.406, 10.207, 18.821], [-1.149, 1.254, 18.82], [-0.172, 8.932, 18.808], [-5.299, 6.369, 18.836], [-0.828, 3.804, 18.805], [-2.724, 7.648, 18.817], [1.75, 5.086, 18.825], [-4.018, 7.016, 20.95], [0.45, 4.484, 20.955], [-1.44, 8.264, 20.997], [-3.398, 12.152, 20.992], [-2.126, 3.213, 20.952], [-4.335, 4.466, 20.967], [0.118, 1.901, 20.922], [-1.773, 5.749, 21.013], [-3.677, 9.588, 20.93], [0.755, 7.017, 20.982]]}, "structure_relaxed_in_r2scan": {"lattice_angstrom": [[3.205, 6.409, 0.0], [-6.409, 6.409, 0.0], [-1.79, 2.13, 39.904]], "species": ["Ga", "Ga", "Rh", "Ga", "Ga", "Ga", "Rh", "Rh", "Rh", "Rh", "Ga", "Ga", "Rh", "Rh", "Rh", "Ga", "Ga", "Ga", "Rh", "P", "P", "P", "P", "P", "P", "B", "B", "B", "B", "B", "B", "P", "P", "P", "P", "P", "P", "B", "B", "B", "B", "B", "B", "P", "P", "P", "P", "P", "P", "B", "B", "B", "B", "B", "B", "P", "P", "P", "P", "P", "P", "B", "B", "B", "B", "B", "B", "P", "P", "P", "P", "P", "P", "B", "B", "B", "B", "B", "B", "P", "P", "P", "P", "P", "P", "B", "B", "B", "B", "B", "B", "P", "P", "P", "P", "P", "P", "B", "B", "B", "B", "B", "B", "P", "P", "P", "P", "P", "P", "B", "B", "B", "B", "B", "B", "P", "P", "P", "P", "P", "P", "B", "B", "B", "B", "B", "B", "P", "P", "P", "P", "P", "P", "B", "B", "B", "B", "B", "B", "P", "P", "P", "P", "P", "P", "Rh", "Ga", "Ga", "Ga", "Rh", "Rh", "Ga", "Ga", "Rh", "Rh", "Rh", "Rh", "Rh", "Ga", "Rh", "Ga", "Ga", "Ga", "Ga", "Rh", "Rh", "Rh", "Rh", "Rh", "Ga", "Ga", "Ga", "Ga", "Ga", "Rh", "Rh", "Rh", "Rh", "Rh", "Ga", "Ga", "Ga", "Ga", "Ga", "Rh", "Rh", "Rh", "Rh", "Rh", "Ga", "Ga", "Ga", "Ga", "Ga"], "cartesian_positions_angstrom": [[-5.396, 8.11, -16.804], [-3.58, 4.2, -16.769], [-3.174, 6.779, -16.965], [-0.914, 5.497, -16.713], [-2.803, 9.379, -16.705], [1.581, 6.787, -16.696], [-2.593, 11.937, -16.884], [-0.58, 8.061, -16.841], [-1.271, 2.986, -16.79], [1.309, 4.217, -16.635], [-4.511, 6.168, -14.839], [-1.902, 7.436, -14.81], [-2.401, 4.899, -14.747], [-0.264, 1.098, -14.726], [-3.996, 8.64, -14.658], [0.658, 8.878, -14.557], [-3.734, 11.205, -14.572], [0.06, 3.546, -14.417], [0.223, 6.324, -14.304], [-3.134, 5.314, -12.521], [0.026, 7.864, -12.51], [0.05, 4.889, -12.477], [-3.267, 7.694, -12.463], [-0.039, 1.086, -12.412], [-3.206, 11.642, -12.307], [-1.606, 7.98, -11.401], [-1.569, 4.89, -11.374], [-4.739, 4.888, -11.37], [1.577, 7.924, -11.336], [-4.838, 7.929, -11.327], [1.597, 4.835, -11.288], [-1.583, 9.627, -10.304], [-1.604, 3.207, -10.287], [-4.808, 9.588, -10.253], [-1.575, 6.428, -10.167], [-4.787, 6.404, -10.119], [1.572, 6.4, -10.114], [-3.19, 9.606, -9.127], [-3.199, 3.202, -9.128], [-0.006, 3.201, -9.114], [-3.179, 6.411, -9.033], [3.202, 6.399, -9.024], [-0.009, 6.416, -9.01], [-3.195, 4.788, -7.944], [-3.205, 11.192, -7.937], [-3.188, 8.026, -7.94], [-0.0, 1.613, -7.934], [-0.006, 4.789, -7.933], [-0.0, 8.034, -7.933], [-4.799, 8.024, -6.808], [-1.598, 11.203, -6.808], [1.6, 4.791, -6.803], [-1.602, 1.613, -6.8], [-1.602, 4.79, -6.8], [-1.598, 8.026, -6.799], [-1.602, 3.204, -5.659], [-1.6, 6.408, -5.675], [-1.599, 9.613, -5.66], [-4.805, 6.409, -5.679], [1.602, 3.203, -5.662], [1.603, 6.406, -5.675], [3.206, 6.409, -4.54], [0.0, 3.203, -4.528], [0.001, 6.408, -4.538], [0.002, 9.614, -4.527], [-3.203, 6.41, -4.54], [-3.204, 9.615, -4.53], [0.0, 1.602, -3.399], [0.0, 4.807, -3.399], [0.0, 8.012, -3.399], [-3.205, 4.807, -3.399], [-3.205, 8.012, -3.399], [-3.205, 11.216, -3.399], [-1.602, 11.216, -2.266], [-4.807, 8.012, -2.266], [1.602, 4.807, -2.266], [1.602, 8.012, -2.266], [-1.602, 4.807, -2.266], [-1.602, 8.012, -2.266], [-4.807, 6.409, -1.133], [1.602, 3.205, -1.133], [1.602, 6.409, -1.133], [-1.602, 3.205, -1.133], [-1.602, 6.409, -1.133], [-1.602, 9.614, -1.133], [0.0, 9.614, 0.0], [-3.205, 6.409, 0.0], [-3.205, 9.614, 0.0], [3.205, 6.409, 0.0], [0.0, 3.205, 0.0], [0.0, 6.409, 0.0], [-3.205, 4.807, 1.133], [-3.205, 8.012, 1.133], [-3.205, 11.216, 1.133], [0.0, 1.602, 1.133], [0.0, 4.807, 1.133], [0.0, 8.012, 1.133], [1.602, 8.012, 2.266], [-1.602, 4.807, 2.266], [-1.602, 8.012, 2.266], [-1.602, 11.216, 2.266], [-4.807, 8.012, 2.266], [1.602, 4.807, 2.266], [-1.602, 3.205, 3.399], [-1.602, 6.409, 3.399], [-1.602, 9.614, 3.399], [-4.807, 6.409, 3.399], [1.602, 3.205, 3.399], [1.602, 6.409, 3.399], [3.209, 6.395, 4.53], [0.0, 3.2, 4.525], [0.0, 6.414, 4.533], [-0.012, 9.624, 4.536], [-3.21, 6.41, 4.535], [-3.197, 9.603, 4.542], [0.012, 1.591, 5.65], [0.002, 4.804, 5.654], [-0.017, 8.028, 5.667], [-3.221, 4.82, 5.682], [-3.195, 7.997, 5.685], [-3.193, 11.202, 5.678], [-1.602, 1.622, 6.749], [-1.603, 4.838, 6.774], [1.606, 4.769, 6.783], [-4.8, 7.976, 6.803], [-1.606, 8.013, 6.852], [-1.614, 11.217, 6.866], [1.582, 6.409, 7.832], [-1.592, 3.249, 7.863], [-4.795, 9.546, 7.935], [-1.592, 6.396, 7.985], [-4.826, 6.423, 8.011], [-1.614, 9.611, 8.024], [-0.016, 3.213, 9.01], [3.096, 6.448, 9.037], [-3.133, 3.2, 9.044], [0.068, 6.382, 9.068], [-3.2, 6.393, 9.149], [-3.25, 9.581, 9.199], [-0.496, 1.658, 10.075], [0.446, 4.748, 10.151], [0.286, 8.011, 10.145], [-3.673, 11.301, 10.168], [-3.09, 4.747, 10.212], [-3.058, 7.944, 10.361], [-1.263, 8.007, 11.959], [-1.758, 5.489, 12.147], [-1.148, 10.811, 12.188], [0.215, 1.831, 12.297], [-3.329, 11.977, 12.431], [-3.911, 7.134, 12.441], [0.904, 6.895, 12.461], [-3.704, 9.549, 12.485], [0.461, 4.42, 12.484], [-3.038, 5.068, 14.414], [-2.319, 10.138, 14.547], [-1.078, 1.177, 14.535], [-0.49, 6.38, 14.548], [-0.117, 8.908, 14.229], [-4.997, 8.96, 14.618], [-0.892, 3.733, 14.389], [-5.247, 6.349, 14.494], [-2.66, 7.644, 14.474], [1.783, 5.048, 14.567], [-2.096, 3.148, 16.585], [-4.008, 7.005, 16.66], [0.46, 4.454, 16.692], [-1.44, 8.28, 16.679], [-3.35, 12.116, 16.698], [0.792, 7.001, 16.638], [-4.302, 4.443, 16.625], [0.147, 1.872, 16.68], [-1.781, 5.71, 16.616], [-3.667, 9.567, 16.661], [-3.051, 5.076, 18.768], [-4.97, 8.93, 18.805], [-0.495, 6.363, 18.805], [-2.403, 10.212, 18.831], [-1.148, 1.252, 18.806], [-0.17, 8.929, 18.805], [-5.29, 6.372, 18.815], [-0.827, 3.801, 18.8], [-2.721, 7.646, 18.806], [1.752, 5.084, 18.807], [-4.0, 6.982, 20.921], [0.466, 4.464, 20.944], [-1.424, 8.234, 20.988], [-3.384, 12.141, 20.963], [-2.118, 3.2, 20.948], [-4.319, 4.448, 20.964], [0.13, 1.884, 20.916], [-1.763, 5.723, 21.003], [-3.664, 9.569, 20.935], [0.764, 6.996, 20.966]]}}], "notes_on_the_results": {"notes": ["in cells 1, 2, 3 and 4 the two interfaces together are rich in the semiconductor's anions, as the search could choose among a face's endings and add atoms; a real contact with fewer to draw on could have another barrier", "at hole barriers under 0.37 eV the Fermi level is inside r²SCAN's own valence band, whose holes may hold the barrier up", "the search could add or remove atoms at the chemical potentials given, as if from a reservoir, and the interface energy includes what that gained; had the two crystals been their only source, with pure elements left over, the same cells would give 1.77 J/m², or less if those elements reacted in turn"]}, "run_times": ["structure search with the learned potential PET-MAD, 5 runs (112 to 194 atoms): 601 to 841 s each on 16 vCPUs (AMD EPYC).", "r²SCAN relaxation in our DFT code, 4 runs (112 to 194 atoms): 57 to 126 s each on 16 vCPUs (AMD EPYC).", "r²SCAN single point in our DFT code (112 atoms): 273 s on 16 vCPUs (Intel Xeon).", "r²SCAN single point in our DFT code, 3 runs (114 to 194 atoms): 71 to 216 s each on 16 vCPUs (AMD EPYC, Intel Xeon)."]}